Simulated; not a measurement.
{"formula": "Sr2CaCu6(BO3)6", "space_group": "C2", "property": "orbital make-up of the electronic states", "method": {"name": "r²SCAN+U (U = 3 eV on Cu), with Löwdin's projections of the states", "program": "our DFT code", "known_error": "In our tests on eleven compounds of Cr to Ni, VASP's U, which acts on other orbitals than our DFT code's, gave the d states 1 to 9 points more of the valence edge, in one made the lowest empty state another band's, and moved the d states' centre up by up to 0.4 eV and the anion's p down by up to 0.6 in the five where those were compared, while another choice of orbitals often changes a share by 10 to 60% of itself."}, "notes": ["Our DFT code projects the states on free atoms' orbitals, made orthogonal by Löwdin's method, and our own script averages over energy, so counts and shares are approximate.", "A shell's centre is the mean energy of the middle 80% of its filled states, over all its element's atoms, and its marks are the means around their 10% and 90% points. Its count includes its share of the bonds, so a formally empty shell has one too.", "What a shell has below the lowest energy that is counted, as in the 2s bands of N, O and F, is left out, so its count can be short.", "Energies are from the valence-band top, and states are counted down to −12 eV. A shell may have gaps between its marks, so its centre is a mean and needn't be a level. Weight in a distant band can pull a mark far out, and the centre too.", "The U lowers the filled states of the shell that it acts on and raises the empty ones, so these figures depend on its size.", "The shares of the highest filled and the lowest empty state are means over any states that are degenerate with them. Those within 0.3 eV can differ, since a flatter band nearby can outweigh that state.", "The rest of the states lies in shells that aren't named, such as most elements' outer s, or in no orbital, as between the atoms. Most metals' empty p shells aren't projected on, so their neighbours' counts and shares take in part of that weight.", "The empty d shells of Sr and Ca are projected on for the shares, and not for the counts.", "The d shells of Sr and Ca are wide enough to take in part of the neighbours' states, so their weight in the filled states can be too high.", "The remaining notes are on the crystal's structure and ground state.", "In our tests on ten oxides and oxychlorides of divalent Cu, the gap in r²SCAN with a U missed measured ones by 0.4 eV on average, and was from 1.0 too narrow to 0.4 too wide.", "r²SCAN+U can choose the wrong magnetic order, or give one to a crystal that really has none."], "caution": "The crystal's structure or ground state is in some doubt; see the notes after the results.", "values": {"filled_shells": {"Cu 3d": {"electrons_per_atom": 9.2, "centre_eV": -3.4, "lower_mark_eV": -5.7, "upper_mark_eV": -1.6}, "B 2p": {"electrons_per_atom": 1.0, "centre_eV": -4.86, "lower_mark_eV": -6.5, "upper_mark_eV": -2.6}, "O 2p": {"electrons_per_atom": 5.1, "centre_eV": -3.41, "lower_mark_eV": -6.5, "upper_mark_eV": -1.1}}, "shares_within_0.3_eV_of_the_valence_band_top_percent": {"O 2p": 72, "Cu 3d": 23, "Sr 4d": 1, "the rest": 4}, "shares_within_0.3_eV_of_the_conduction_band_bottom_percent": {"Cu 3d": 65, "O 2p": 28, "B 2p": 1, "Sr 4d": 1, "the rest": 5}, "shares_of_the_highest_filled_state_percent": {"O 2p": 73, "Cu 3d": 22, "Sr 4d": 1, "Ca 3d": 1, "the rest": 4}, "shares_of_the_lowest_empty_state_percent": {"Cu 3d": 68, "O 2p": 23, "B 2p": 1, "Sr 4d": 1, "the rest": 7}}, "structure": {"cell": {"a": 11.128, "b": 8.953, "c": 15.888, "beta": 91.87}, "sites": [["Sr", "2a", 0, 0.0007, 0], ["Sr", "2b", 0, 0.5002, 0.5], ["Sr", "4c", 0.1694, -0.0001, 0.8304], ["Ca", "4c", 0.1659, 0.5006, 0.3352], ["Cu", "4c", 0.0088, 0.1135, 0.6069], ["Cu", "4c", 0.0236, 0.3866, 0.8597], ["Cu", "4c", 0.147, 0.8862, 0.4696], ["Cu", "4c", 0.1605, 0.6137, 0.7231], ["Cu", "4c", 0.1751, 0.6151, 0.9402], ["Cu", "4c", 0.1836, 0.8852, 0.202], ["B", "4c", 0.0467, 0.7047, 0.1591], ["B", "4c", 0.0553, 0.7934, 0.6472], ["B", "4c", 0.1136, 0.2932, 0.6828], ["B", "4c", 0.1145, 0.2071, 0.184], ["B", "4c", 0.2161, 0.2064, 0.4868], ["B", "4c", 0.2234, 0.2954, 0.9806], ["O", "4c", 0.0008, 0.8989, 0.4018], ["O", "4c", 0.0099, 0.1743, 0.1388], ["O", "4c", 0.0174, 0.3268, 0.6293], ["O", "4c", 0.0231, 0.6442, 0.6452], ["O", "4c", 0.0385, 0.6007, 0.8622], ["O", "4c", 0.0327, 0.8541, 0.1397], ["O", "4c", 0.1288, 0.3564, 0.204], ["O", "4c", 0.1316, 0.1008, 0.4669], ["O", "4c", 0.1461, 0.1442, 0.6848], ["O", "4c", 0.152, 0.8268, 0.7003], ["O", "4c", 0.1512, 0.6707, 0.2039], ["O", "4c", 0.1688, 0.4005, 0.9303], ["O", "4c", 0.1687, 0.3987, 0.7325], ["O", "4c", 0.1795, 0.6728, 0.468], ["O", "4c", 0.1856, 0.8287, 0.9615], ["O", "4c", 0.1986, 0.1007, 0.2035], ["O", "4c", 0.1956, 0.1456, 0.9755], ["O", "4c", 0.2019, 0.3557, 0.4665]], "relaxed_in": "r²SCAN+U (U = 3 eV on Cu)", "starting_structure": "a calculated one from the Materials Project"}, "ground_state": {"method": "r²SCAN+U", "program": "our DFT code", "energy_above_hull_meV_per_atom": 32, "magnetic_order": "ferrimagnetic"}, "notes_on_the_results": {"notes": ["The remaining notes are on the crystal's structure and ground state.", "Its opposed Cu moments are equal, as in an antiferromagnet, and it counts as ferrimagnetic only because no symmetry relates their sites.", "The electrons with a U may settle in several states, and this is the lowest that a search found in this cell."]}, "run_times": {"this_property": ["Our DFT code, r²SCAN+U single point with density of states, 2 runs (66 atoms, 48 k-points, 256-point k-mesh for the density of states, spin-polarised): 16 to 53 min each on 16 vCPUs.", "Of these, the runs added for the analysis of the shells (methods run: r²SCAN+U) used 4.3 vCPU-hours.", "Of these, the runs added for the analysis of the band edges (methods run: r²SCAN+U) used 14 vCPU-hours.", "A calculation may also rest on runs that weren't added for it."]}}